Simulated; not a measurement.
{"material": "amorphous Y₀.₇Lu₀.₃O₁.₅ on GaN", "family": "amorphous insulators on GaN and silicon carbide", "design": {"channel": "GaN", "host": "Y", "guest": "Lu", "share": 0.3, "nitrogen": 0}, "what": "one periodic stack of amorphous Y₀.₇Lu₀.₃O₁.₅ and GaN(0001), with two interfaces", "formula": "Ga120Lu12Y28H18N120O69", "method": "Quenched from the melt with the learned potential PET-MAD, and partly relaxed in r²SCAN with the channel's inner planes held. The barriers use this stack's line-up, HSE06 edges for the channel, and dielectric-dependent PBE0 edges for the vibrating glass. The channel is two mirrored halves, whose backs are capped with hydrogen and face each other across a gap.", "check_against_measurements": {"summary": "Barriers for holes were compared with 18 photoemission values from three groups, mostly of simple oxides on GaN. A change of insulator within one group's values was 0.63 eV off, against 1.03 eV for predicting no change, but among the metal oxides alone it was hardly better than predicting no change. Barriers for electrons failed the same check (1.6 eV off, no better than no change), and oxynitrides, the interface's own dipole and the other properties are unchecked.", "properties": {"barrier for holes": {"bar": "missed, with an error in a change of 0.63 eV, where 0.5 was allowed and predicting no change gives 1.03", "least_change_taken_as_resolved": "0.65 eV"}}, "failed": {"barrier for electrons": "an error in a change of 1.63 eV, against a bar of 0.50 and 1.60 for predicting no change"}}, "known_limit": "Against 12 measured cases on GaN and SiC, ten of this method's conduction edges were within about 0.8 eV, as often high as low. MgO's was about 3 eV too low, and that of an oxide of Al and Ti 1.5 eV too high. So a change in the barrier for electrons between insulators was no better than predicting none.", "caveats": ["By our own rule, a cell is partly crystallised if its cations' strongest Bragg peak is over half a perfect crystal's. Glassy ones have 0.15 to 0.4 of it, and some lie between.", "The hybrid's gaps of these glasses can miss those of real films by about 2 eV either way. Silica's is 9.9 eV against a measured 8.9 (Afanas'ev and Stesmans, 2000), and MgO's barriers on GaN are 2.3 eV for holes and 0.1 for electrons, against a measured 1.2 and 2.8 (Supardan and colleagues, 2019)."], "quench_ps": 13.8, "partly_crystallised": false, "strongest_bragg_peak_of_the_cations": 0.38, "barriers_ev": {"electrons": 1.676, "holes": 0.78}, "r2scan_gap_at_one_k_point_ev": 2.348, "largest_force_left_ev_angstrom": 0.09, "structure_from_learned_potential": {"lattice_angstrom": [[9.567, 5.524, 0.0], [-9.567, 5.524, 0.0], [0.0, 0.0, 45.521]], "sites_fractional": [["Ga", 0.0069, 0.508, 0.6182], ["Ga", 0.1655, 0.8412, 0.6177], ["Ga", 0.9939, 0.9953, 0.615], ["Ga", 0.1654, 0.3329, 0.6072], ["Ga", 0.336, 0.6714, 0.6169], ["Ga", 0.3473, 0.1728, 0.6158], ["Ga", 0.5014, 0.5038, 0.6161], ["Ga", 0.6714, 0.8391, 0.6185], ["Ga", 0.5017, 0.9985, 0.6167], ["Ga", 0.6689, 0.3334, 0.6181], ["Ga", 0.8305, 0.6619, 0.6153], ["Ga", 0.8367, 0.1728, 0.615], ["N", 0.1709, 0.6748, 0.6033], ["N", 0.3351, 0.001, 0.6022], ["N", 0.1695, 0.1656, 0.6033], ["N", 0.3326, 0.5024, 0.6019], ["N", 0.5032, 0.8325, 0.6024], ["N", 0.5075, 0.3409, 0.6017], ["N", 0.6668, 0.6714, 0.6025], ["N", 0.8335, 0.004, 0.6016], ["N", 0.6667, 0.1673, 0.6024], ["N", 0.8367, 0.4974, 0.6025], ["N", 0.9974, 0.8315, 0.6016], ["N", 0.0035, 0.3414, 0.6008], ["Ga", 0.167, 0.6678, 0.5601], ["Ga", 0.3334, 0.999, 0.5595], ["Ga", 0.1672, 0.1642, 0.5585], ["Ga", 0.3356, 0.5029, 0.5583], ["Ga", 0.5011, 0.8336, 0.5597], ["Ga", 0.502, 0.3346, 0.5593], ["Ga", 0.6672, 0.6683, 0.5596], ["Ga", 0.8323, 0.9997, 0.5591], ["Ga", 0.6658, 0.1668, 0.5596], ["Ga", 0.8335, 0.499, 0.5597], ["Ga", 0.9999, 0.8322, 0.5591], ["Ga", 0.9982, 0.3348, 0.5579], ["N", 0.0, 0.5, 0.5452], ["N", 0.1667, 0.8333, 0.5452], ["N", 0.0, 0.0, 0.5452], ["N", 0.1667, 0.3333, 0.5452], ["N", 0.3333, 0.6667, 0.5452], ["N", 0.3333, 0.1667, 0.5452], ["N", 0.5, 0.5, 0.5452], ["N", 0.6667, 0.8333, 0.5452], ["N", 0.5, 0.0, 0.5452], ["N", 0.6667, 0.3333, 0.5452], ["N", 0.8333, 0.6667, 0.5452], ["N", 0.8333, 0.1667, 0.5452], ["Ga", 0.0, 0.5, 0.5023], ["Ga", 0.1667, 0.8333, 0.5023], ["Ga", 0.0, 0.0, 0.5023], ["Ga", 0.1667, 0.3333, 0.5023], ["Ga", 0.3333, 0.6667, 0.5023], ["Ga", 0.3333, 0.1667, 0.5023], ["Ga", 0.5, 0.5, 0.5023], ["Ga", 0.6667, 0.8333, 0.5023], ["Ga", 0.5, 0.0, 0.5023], ["Ga", 0.6667, 0.3333, 0.5023], ["Ga", 0.8333, 0.6667, 0.5023], ["Ga", 0.8333, 0.1667, 0.5023], ["N", 0.1667, 0.6667, 0.4882], ["N", 0.3333, 1.0, 0.4882], ["N", 0.1667, 0.1667, 0.4882], ["N", 0.3333, 0.5, 0.4882], ["N", 0.5, 0.8333, 0.4882], ["N", 0.5, 0.3333, 0.4882], ["N", 0.6667, 0.6667, 0.4882], ["N", 0.8333, 1.0, 0.4882], ["N", 0.6667, 0.1667, 0.4882], ["N", 0.8333, 0.5, 0.4882], ["N", 0.0, 0.8333, 0.4882], ["N", 1.0, 0.3333, 0.4882], ["Ga", 0.1667, 0.6667, 0.4452], ["Ga", 0.3333, 1.0, 0.4452], ["Ga", 0.1667, 0.1667, 0.4452], ["Ga", 0.3333, 0.5, 0.4452], ["Ga", 0.5, 0.8333, 0.4452], ["Ga", 0.5, 0.3333, 0.4452], ["Ga", 0.6667, 0.6667, 0.4452], ["Ga", 0.8333, 1.0, 0.4452], ["Ga", 0.6667, 0.1667, 0.4452], ["Ga", 0.8333, 0.5, 0.4452], ["Ga", 0.0, 0.8333, 0.4452], ["Ga", 1.0, 0.3333, 0.4452], ["N", 0.0, 0.5, 0.4311], ["N", 0.1667, 0.8333, 0.4311], ["N", 0.0, 0.0, 0.4311], ["N", 0.1667, 0.3333, 0.4311], ["N", 0.3333, 0.6667, 0.4311], ["N", 0.3333, 0.1667, 0.4311], ["N", 0.5, 0.5, 0.4311], ["N", 0.6667, 0.8333, 0.4311], ["N", 0.5, 0.0, 0.4311], ["N", 0.6667, 0.3333, 0.4311], ["N", 0.8333, 0.6667, 0.4311], ["N", 0.8333, 0.1667, 0.4311], ["Ga", 0.0, 0.5, 0.3881], ["Ga", 0.1667, 0.8333, 0.3881], ["Ga", 0.0, 0.0, 0.3881], ["Ga", 0.1667, 0.3333, 0.3881], ["Ga", 0.3333, 0.6667, 0.3881], ["Ga", 0.3333, 0.1667, 0.3881], ["Ga", 0.5, 0.5, 0.3881], ["Ga", 0.6667, 0.8333, 0.3881], ["Ga", 0.5, 0.0, 0.3881], ["Ga", 0.6667, 0.3333, 0.3881], ["Ga", 0.8333, 0.6667, 0.3881], ["Ga", 0.8333, 0.1667, 0.3881], ["N", 0.1667, 0.6667, 0.3741], ["N", 0.3333, 1.0, 0.3741], ["N", 0.1667, 0.1667, 0.3741], ["N", 0.3333, 0.5, 0.3741], ["N", 0.5, 0.8333, 0.3741], ["N", 0.5, 0.3333, 0.3741], ["N", 0.6667, 0.6667, 0.3741], ["N", 0.8333, 1.0, 0.3741], ["N", 0.6667, 0.1667, 0.3741], ["N", 0.8333, 0.5, 0.3741], ["N", 0.0, 0.8333, 0.3741], ["N", 1.0, 0.3333, 0.3741], ["H", 0.3333, 1.0, 0.3517], ["H", 0.1667, 0.1667, 0.3517], ["H", 0.3333, 0.5, 0.3517], ["H", 0.5, 0.8333, 0.3517], ["H", 0.6667, 0.6667, 0.3517], ["H", 0.6667, 0.1667, 0.3517], ["H", 0.8333, 0.5, 0.3517], ["H", 0.0, 0.8333, 0.3517], ["H", 1.0, 0.3333, 0.3517], ["Ga", 0.0034, 0.5011, 0.0101], ["Ga", 0.1712, 0.8354, 0.0014], ["Ga", 0.0001, 0.9934, 0.9994], ["Ga", 0.1648, 0.3237, 0.9999], ["Ga", 0.334, 0.6644, 0.0005], ["Ga", 0.331, 0.1646, 0.9983], ["Ga", 0.495, 0.4964, 0.9994], ["Ga", 0.6687, 0.8327, 0.9968], ["Ga", 0.5049, 0.0066, 0.998], ["Ga", 0.6666, 0.3331, 0.0006], ["Ga", 0.8316, 0.6658, 0.9992], ["Ga", 0.8357, 0.1695, 0.9997], ["N", 0.1704, 0.6678, 0.0158], ["N", 0.3383, 0.0029, 0.0139], ["N", 0.1652, 0.1606, 0.0145], ["N", 0.3284, 0.4954, 0.0142], ["N", 0.5019, 0.8356, 0.0121], ["N", 0.4986, 0.3319, 0.0137], ["N", 0.6645, 0.6651, 0.0133], ["N", 0.8344, 0.9999, 0.0127], ["N", 0.6685, 0.1676, 0.0143], ["N", 0.8344, 0.5005, 0.0146], ["N", 0.9996, 0.8275, 0.0146], ["N", 0.0031, 0.3328, 0.015], ["Ga", 0.1697, 0.6694, 0.0587], ["Ga", 0.3352, 0.0017, 0.0567], ["Ga", 0.1668, 0.1652, 0.0569], ["Ga", 0.3328, 0.4991, 0.0569], ["Ga", 0.5015, 0.8348, 0.0559], ["Ga", 0.4989, 0.3329, 0.0566], ["Ga", 0.666, 0.6669, 0.0563], ["Ga", 0.8333, 0.9992, 0.0561], ["Ga", 0.6664, 0.1661, 0.0569], ["Ga", 0.831, 0.5004, 0.0582], ["Ga", 0.9997, 0.8327, 0.057], ["Ga", 0.0005, 0.3305, 0.0583], ["N", 0.0, 0.5, 0.0711], ["N", 0.1667, 0.8333, 0.0711], ["N", 0.0, 0.0, 0.0711], ["N", 0.1667, 0.3333, 0.0711], ["N", 0.3333, 0.6667, 0.0711], ["N", 0.3333, 0.1667, 0.0711], ["N", 0.5, 0.5, 0.0711], ["N", 0.6667, 0.8333, 0.0711], ["N", 0.5, 0.0, 0.0711], ["N", 0.6667, 0.3333, 0.0711], ["N", 0.8333, 0.6667, 0.0711], ["N", 0.8333, 0.1667, 0.0711], ["Ga", 0.0, 0.5, 0.1141], ["Ga", 0.1667, 0.8333, 0.1141], ["Ga", 0.0, 0.0, 0.1141], ["Ga", 0.1667, 0.3333, 0.1141], ["Ga", 0.3333, 0.6667, 0.1141], ["Ga", 0.3333, 0.1667, 0.1141], ["Ga", 0.5, 0.5, 0.1141], ["Ga", 0.6667, 0.8333, 0.1141], ["Ga", 0.5, 0.0, 0.1141], ["Ga", 0.6667, 0.3333, 0.1141], ["Ga", 0.8333, 0.6667, 0.1141], ["Ga", 0.8333, 0.1667, 0.1141], ["N", 0.1667, 0.6667, 0.1282], ["N", 0.3333, 1.0, 0.1282], ["N", 0.1667, 0.1667, 0.1282], ["N", 0.3333, 0.5, 0.1282], ["N", 0.5, 0.8333, 0.1282], ["N", 0.5, 0.3333, 0.1282], ["N", 0.6667, 0.6667, 0.1282], ["N", 0.8333, 1.0, 0.1282], ["N", 0.6667, 0.1667, 0.1282], ["N", 0.8333, 0.5, 0.1282], ["N", 0.0, 0.8333, 0.1282], ["N", 1.0, 0.3333, 0.1282], ["Ga", 0.1667, 0.6667, 0.1712], ["Ga", 0.3333, 1.0, 0.1712], ["Ga", 0.1667, 0.1667, 0.1712], ["Ga", 0.3333, 0.5, 0.1712], ["Ga", 0.5, 0.8333, 0.1712], ["Ga", 0.5, 0.3333, 0.1712], ["Ga", 0.6667, 0.6667, 0.1712], ["Ga", 0.8333, 1.0, 0.1712], ["Ga", 0.6667, 0.1667, 0.1712], ["Ga", 0.8333, 0.5, 0.1712], ["Ga", 0.0, 0.8333, 0.1712], ["Ga", 1.0, 0.3333, 0.1712], ["N", 0.0, 0.5, 0.1852], ["N", 0.1667, 0.8333, 0.1852], ["N", 0.0, 0.0, 0.1852], ["N", 0.1667, 0.3333, 0.1852], ["N", 0.3333, 0.6667, 0.1852], ["N", 0.3333, 0.1667, 0.1852], ["N", 0.5, 0.5, 0.1852], ["N", 0.6667, 0.8333, 0.1852], ["N", 0.5, 0.0, 0.1852], ["N", 0.6667, 0.3333, 0.1852], ["N", 0.8333, 0.6667, 0.1852], ["N", 0.8333, 0.1667, 0.1852], ["Ga", 0.0, 0.5, 0.2282], ["Ga", 0.1667, 0.8333, 0.2282], ["Ga", 0.0, 0.0, 0.2282], ["Ga", 0.1667, 0.3333, 0.2282], ["Ga", 0.3333, 0.6667, 0.2282], ["Ga", 0.3333, 0.1667, 0.2282], ["Ga", 0.5, 0.5, 0.2282], ["Ga", 0.6667, 0.8333, 0.2282], ["Ga", 0.5, 0.0, 0.2282], ["Ga", 0.6667, 0.3333, 0.2282], ["Ga", 0.8333, 0.6667, 0.2282], ["Ga", 0.8333, 0.1667, 0.2282], ["N", 0.1667, 0.6667, 0.2423], ["N", 0.3333, 1.0, 0.2423], ["N", 0.1667, 0.1667, 0.2423], ["N", 0.3333, 0.5, 0.2423], ["N", 0.5, 0.8333, 0.2423], ["N", 0.5, 0.3333, 0.2423], ["N", 0.6667, 0.6667, 0.2423], ["N", 0.8333, 1.0, 0.2423], ["N", 0.6667, 0.1667, 0.2423], ["N", 0.8333, 0.5, 0.2423], ["N", 0.0, 0.8333, 0.2423], ["N", 1.0, 0.3333, 0.2423], ["H", 0.3333, 1.0, 0.2647], ["H", 0.1667, 0.1667, 0.2647], ["H", 0.3333, 0.5, 0.2647], ["H", 0.5, 0.8333, 0.2647], ["H", 0.6667, 0.6667, 0.2647], ["H", 0.6667, 0.1667, 0.2647], ["H", 0.8333, 0.5, 0.2647], ["H", 0.0, 0.8333, 0.2647], ["H", 1.0, 0.3333, 0.2647], ["O", 0.977, 0.9779, 0.7138], ["O", 0.5343, 0.8609, 0.9032], ["Lu", 0.0703, 0.2188, 0.7403], ["Y", 0.502, 0.1186, 0.6901], ["O", 0.1156, 0.767, 0.8418], ["Lu", 0.2172, 0.9667, 0.8705], ["O", 0.47, 0.4966, 0.9595], ["Y", 0.5941, 0.5154, 0.8067], ["O", 0.9724, 0.367, 0.7235], ["O", 0.7224, 0.7272, 0.8832], ["O", 0.1903, 0.1367, 0.7604], ["Y", 0.4573, 0.5999, 0.7492], ["O", 0.0302, 0.5228, 0.6586], ["O", 0.5324, 0.1328, 0.7456], ["O", 0.4977, 0.9772, 0.6563], ["O", 0.5224, 0.0308, 0.9559], ["O", 0.4375, 0.4322, 0.7169], ["O", 0.2859, 0.597, 0.716], ["O", 0.933, 0.5914, 0.9072], ["Y", 0.4463, 0.3608, 0.8729], ["O", 0.1422, 0.8513, 0.6583], ["O", 0.7421, 0.2289, 0.9063], ["O", 0.7874, 0.08, 0.8482], ["O", 0.6115, 0.4292, 0.9051], ["O", 0.3249, 0.1688, 0.8971], ["Lu", 0.927, 0.7882, 0.6844], ["O", 0.0724, 0.9951, 0.8438], ["Lu", 0.9204, 0.1516, 0.8056], ["Y", 0.4573, 0.9149, 0.7545], ["Y", 0.8949, 0.9484, 0.8709], ["O", 0.0121, 0.9654, 0.9602], ["O", 0.9181, 0.4537, 0.8553], ["O", 0.085, 0.446, 0.9075], ["Lu", 0.6112, 0.0948, 0.8312], ["O", 0.8037, 0.6314, 0.6547], ["O", 0.8601, 0.1057, 0.7548], ["O", 0.7139, 0.1339, 0.7027], ["Y", 0.7241, 0.0309, 0.9301], ["Y", 0.4202, 0.2658, 0.7515], ["O", 0.5289, 0.9344, 0.801], ["O", 0.0414, 0.719, 0.7137], ["Y", 0.1187, 0.5438, 0.7525], ["Y", 0.3086, 0.8089, 0.8174], ["O", 0.6151, 0.3683, 0.8424], ["Lu", 0.1853, 0.7131, 0.6834], ["Lu", 0.133, 0.1214, 0.9315], ["O", 0.7323, 0.4026, 0.7161], ["O", 0.7499, 0.6748, 0.7113], ["Y", 0.8681, 0.3905, 0.9354], ["Y", 0.497, 0.6985, 0.8709], ["Y", 0.7812, 0.548, 0.8725], ["Y", 0.3656, 0.8368, 0.9345], ["Y", 0.9375, 0.2723, 0.875], ["Y", 0.6301, 0.4874, 0.6844], ["Y", 0.989, 0.8308, 0.8106], ["Y", 0.2984, 0.4617, 0.6836], ["Lu", 0.7595, 0.2453, 0.7473], ["O", 0.0743, 0.2938, 0.8377], ["Y", 0.8293, 0.4379, 0.8113], ["O", 0.6732, 0.8335, 0.9561], ["Lu", 0.8073, 0.586, 0.7479], ["O", 0.9481, 0.8035, 0.7632], ["O", 0.8806, 0.2114, 0.6535], ["O", 0.6584, 0.403, 0.7759], ["O", 0.6872, 0.8676, 0.6594], ["O", 0.7709, 0.2264, 0.7983], ["O", 0.0467, 0.9359, 0.9015], ["O", 0.4505, 0.5129, 0.8401], ["O", 0.4749, 0.4993, 0.6557], ["O", 0.2156, 0.81, 0.9014], ["O", 0.3174, 0.642, 0.7809], ["Lu", 0.5067, 0.824, 0.6853], ["O", 0.1493, 0.2917, 0.9597], ["O", 0.1923, 0.825, 0.9621], ["O", 0.4011, 0.0014, 0.8459], ["O", 0.3372, 0.6653, 0.6581], ["O", 0.3147, 0.1063, 0.7134], ["O", 0.8235, 0.6555, 0.9587], ["O", 0.8466, 0.2052, 0.9605], ["O", 0.3145, 0.6536, 0.9601], ["O", 0.4237, 0.5276, 0.9003], ["O", 0.0948, 0.3552, 0.7767], ["Y", 0.1825, 0.0986, 0.6785], ["O", 0.1268, 0.2536, 0.6919], ["Y", 0.0222, 0.7865, 0.9344], ["Y", 0.7983, 0.8776, 0.7555], ["O", 0.3721, 0.1808, 0.6554], ["O", 0.6813, 0.3501, 0.9607], ["O", 0.3958, 0.4205, 0.781], ["O", 0.9787, 0.9813, 0.6551], ["Y", 0.8518, 0.0534, 0.6836], ["Lu", 0.1116, 0.6191, 0.8761], ["Lu", 0.8582, 0.356, 0.6832], ["O", 0.6678, 0.3241, 0.6588], ["O", 0.8142, 0.6333, 0.8256], ["O", 0.6588, 0.6586, 0.7692], ["O", 0.5809, 0.8244, 0.7312], ["O", 0.9318, 0.1045, 0.9046], ["Y", 0.2729, 0.4763, 0.9352], ["O", 0.8647, 0.9381, 0.8021], ["Y", 0.1489, 0.9292, 0.7422], ["O", 0.3267, 0.1621, 0.9578], ["Y", 0.6424, 0.6321, 0.9328], ["Y", 0.5121, 0.221, 0.932], ["Y", 0.2555, 0.4584, 0.8134], ["O", 0.2487, 0.8638, 0.7743], ["O", 0.2906, 0.642, 0.8486], ["O", 0.9514, 0.5477, 0.7742], ["O", 0.3701, 0.8837, 0.7074]]}, "structure_after_r2scan": {"lattice_angstrom": [[9.567, 5.524, 0.0], [-9.567, 5.524, 0.0], [0.0, 0.0, 45.521]], "sites_fractional": [["Ga", 0.0059, 0.507, 0.6183], ["Ga", 0.1649, 0.8402, 0.6181], ["Ga", 0.9929, 0.9937, 0.6156], ["Ga", 0.1645, 0.3319, 0.6076], ["Ga", 0.3357, 0.6707, 0.6175], ["Ga", 0.3475, 0.1725, 0.6164], ["Ga", 0.4996, 0.5029, 0.6163], ["Ga", 0.6711, 0.8387, 0.6186], ["Ga", 0.5009, 0.9983, 0.6171], ["Ga", 0.6683, 0.3327, 0.618], ["Ga", 0.8287, 0.6605, 0.6156], ["Ga", 0.8362, 0.1722, 0.615], ["N", 0.1705, 0.6743, 0.6036], ["N", 0.3343, 0.0006, 0.6025], ["N", 0.169, 0.1645, 0.6036], ["N", 0.3316, 0.502, 0.6019], ["N", 0.5027, 0.8322, 0.6027], ["N", 0.5066, 0.3403, 0.6019], ["N", 0.6655, 0.6705, 0.6026], ["N", 0.8336, 0.0036, 0.6017], ["N", 0.6661, 0.1665, 0.6024], ["N", 0.8362, 0.497, 0.6025], ["N", 0.9964, 0.8301, 0.6019], ["N", 0.0028, 0.3408, 0.6008], ["Ga", 0.1671, 0.668, 0.5604], ["Ga", 0.3334, 0.999, 0.5598], ["Ga", 0.1672, 0.164, 0.5589], ["Ga", 0.3354, 0.5029, 0.5586], ["Ga", 0.5011, 0.8336, 0.56], ["Ga", 0.5019, 0.3346, 0.5595], ["Ga", 0.667, 0.6682, 0.5598], ["Ga", 0.8323, 0.9996, 0.5593], ["Ga", 0.6657, 0.1666, 0.5598], ["Ga", 0.8335, 0.499, 0.5599], ["Ga", 0.9997, 0.832, 0.5594], ["Ga", 0.9982, 0.3348, 0.5582], ["N", 0.0, 0.5, 0.5452], ["N", 0.1667, 0.8333, 0.5452], ["N", 0.0, 0.0, 0.5452], ["N", 0.1667, 0.3333, 0.5452], ["N", 0.3333, 0.6667, 0.5452], ["N", 0.3333, 0.1667, 0.5452], ["N", 0.5, 0.5, 0.5452], ["N", 0.6667, 0.8333, 0.5452], ["N", 0.5, 0.0, 0.5452], ["N", 0.6667, 0.3333, 0.5452], ["N", 0.8333, 0.6667, 0.5452], ["N", 0.8333, 0.1667, 0.5452], ["Ga", 0.0, 0.5, 0.5023], ["Ga", 0.1667, 0.8333, 0.5023], ["Ga", 0.0, 0.0, 0.5023], ["Ga", 0.1667, 0.3333, 0.5023], ["Ga", 0.3333, 0.6667, 0.5023], ["Ga", 0.3333, 0.1667, 0.5023], ["Ga", 0.5, 0.5, 0.5023], ["Ga", 0.6667, 0.8333, 0.5023], ["Ga", 0.5, 0.0, 0.5023], ["Ga", 0.6667, 0.3333, 0.5023], ["Ga", 0.8333, 0.6667, 0.5023], ["Ga", 0.8333, 0.1667, 0.5023], ["N", 0.1667, 0.6667, 0.4882], ["N", 0.3333, 1.0, 0.4882], ["N", 0.1667, 0.1667, 0.4882], ["N", 0.3333, 0.5, 0.4882], ["N", 0.5, 0.8333, 0.4882], ["N", 0.5, 0.3333, 0.4882], ["N", 0.6667, 0.6667, 0.4882], ["N", 0.8333, 1.0, 0.4882], ["N", 0.6667, 0.1667, 0.4882], ["N", 0.8333, 0.5, 0.4882], ["N", 0.0, 0.8333, 0.4882], ["N", 1.0, 0.3333, 0.4882], ["Ga", 0.1667, 0.6667, 0.4452], ["Ga", 0.3333, 1.0, 0.4452], ["Ga", 0.1667, 0.1667, 0.4452], ["Ga", 0.3333, 0.5, 0.4452], ["Ga", 0.5, 0.8333, 0.4452], ["Ga", 0.5, 0.3333, 0.4452], ["Ga", 0.6667, 0.6667, 0.4452], ["Ga", 0.8333, 1.0, 0.4452], ["Ga", 0.6667, 0.1667, 0.4452], ["Ga", 0.8333, 0.5, 0.4452], ["Ga", 0.0, 0.8333, 0.4452], ["Ga", 1.0, 0.3333, 0.4452], ["N", 0.0, 0.5, 0.4311], ["N", 0.1667, 0.8333, 0.4311], ["N", 0.0, 0.0, 0.4311], ["N", 0.1667, 0.3333, 0.4311], ["N", 0.3333, 0.6667, 0.4311], ["N", 0.3333, 0.1667, 0.4311], ["N", 0.5, 0.5, 0.4311], ["N", 0.6667, 0.8333, 0.4311], ["N", 0.5, 0.0, 0.4311], ["N", 0.6667, 0.3333, 0.4311], ["N", 0.8333, 0.6667, 0.4311], ["N", 0.8333, 0.1667, 0.4311], ["Ga", 0.0, 0.5, 0.3881], ["Ga", 0.1667, 0.8333, 0.3881], ["Ga", 0.0, 0.0, 0.3881], ["Ga", 0.1667, 0.3333, 0.3881], ["Ga", 0.3333, 0.6667, 0.3881], ["Ga", 0.3333, 0.1667, 0.3881], ["Ga", 0.5, 0.5, 0.3881], ["Ga", 0.6667, 0.8333, 0.3881], ["Ga", 0.5, 0.0, 0.3881], ["Ga", 0.6667, 0.3333, 0.3881], ["Ga", 0.8333, 0.6667, 0.3881], ["Ga", 0.8333, 0.1667, 0.3881], ["N", 0.1667, 0.6667, 0.3741], ["N", 0.3333, 1.0, 0.3741], ["N", 0.1667, 0.1667, 0.3741], ["N", 0.3333, 0.5, 0.3741], ["N", 0.5, 0.8333, 0.3741], ["N", 0.5, 0.3333, 0.3741], ["N", 0.6667, 0.6667, 0.3741], ["N", 0.8333, 1.0, 0.3741], ["N", 0.6667, 0.1667, 0.3741], ["N", 0.8333, 0.5, 0.3741], ["N", 0.0, 0.8333, 0.3741], ["N", 1.0, 0.3333, 0.3741], ["H", 0.3333, 1.0, 0.3517], ["H", 0.1667, 0.1667, 0.3517], ["H", 0.3333, 0.5, 0.3517], ["H", 0.5, 0.8333, 0.3517], ["H", 0.6667, 0.6667, 0.3517], ["H", 0.6667, 0.1667, 0.3517], ["H", 0.8333, 0.5, 0.3517], ["H", 0.0, 0.8333, 0.3517], ["H", 1.0, 0.3333, 0.3517], ["Ga", 0.002, 0.5006, 0.0101], ["Ga", 0.1682, 0.834, 0.0013], ["Ga", 0.9986, 0.9927, 0.9994], ["Ga", 0.1631, 0.3227, 0.9997], ["Ga", 0.3316, 0.6629, 0.0006], ["Ga", 0.3295, 0.1638, 0.9981], ["Ga", 0.4931, 0.4958, 0.9992], ["Ga", 0.6664, 0.8318, 0.9968], ["Ga", 0.5023, 0.005, 0.998], ["Ga", 0.6643, 0.3317, 0.0003], ["Ga", 0.8289, 0.6651, 0.9991], ["Ga", 0.8332, 0.1683, 0.9995], ["N", 0.169, 0.6672, 0.0159], ["N", 0.336, 0.0016, 0.0138], ["N", 0.164, 0.1599, 0.0145], ["N", 0.3266, 0.4943, 0.0142], ["N", 0.4997, 0.8344, 0.0122], ["N", 0.4971, 0.3314, 0.0136], ["N", 0.6623, 0.6645, 0.0133], ["N", 0.8329, 0.9993, 0.0127], ["N", 0.6662, 0.1664, 0.0143], ["N", 0.8325, 0.4996, 0.0144], ["N", 0.9973, 0.8266, 0.0147], ["N", 0.0014, 0.3319, 0.0148], ["Ga", 0.1696, 0.6694, 0.0586], ["Ga", 0.3349, 0.0016, 0.0565], ["Ga", 0.1667, 0.1652, 0.0568], ["Ga", 0.3326, 0.499, 0.0568], ["Ga", 0.5012, 0.8347, 0.0558], ["Ga", 0.4986, 0.3329, 0.0564], ["Ga", 0.6656, 0.6668, 0.0562], ["Ga", 0.8331, 0.9991, 0.0559], ["Ga", 0.666, 0.166, 0.0568], ["Ga", 0.8306, 0.5004, 0.0579], ["Ga", 0.9994, 0.8326, 0.0569], ["Ga", 0.0004, 0.3304, 0.058], ["N", 0.0, 0.5, 0.0711], ["N", 0.1667, 0.8333, 0.0711], ["N", 0.0, 0.0, 0.0711], ["N", 0.1667, 0.3333, 0.0711], ["N", 0.3333, 0.6667, 0.0711], ["N", 0.3333, 0.1667, 0.0711], ["N", 0.5, 0.5, 0.0711], ["N", 0.6667, 0.8333, 0.0711], ["N", 0.5, 0.0, 0.0711], ["N", 0.6667, 0.3333, 0.0711], ["N", 0.8333, 0.6667, 0.0711], ["N", 0.8333, 0.1667, 0.0711], ["Ga", 0.0, 0.5, 0.1141], ["Ga", 0.1667, 0.8333, 0.1141], ["Ga", 0.0, 0.0, 0.1141], ["Ga", 0.1667, 0.3333, 0.1141], ["Ga", 0.3333, 0.6667, 0.1141], ["Ga", 0.3333, 0.1667, 0.1141], ["Ga", 0.5, 0.5, 0.1141], ["Ga", 0.6667, 0.8333, 0.1141], ["Ga", 0.5, 0.0, 0.1141], ["Ga", 0.6667, 0.3333, 0.1141], ["Ga", 0.8333, 0.6667, 0.1141], ["Ga", 0.8333, 0.1667, 0.1141], ["N", 0.1667, 0.6667, 0.1282], ["N", 0.3333, 1.0, 0.1282], ["N", 0.1667, 0.1667, 0.1282], ["N", 0.3333, 0.5, 0.1282], ["N", 0.5, 0.8333, 0.1282], ["N", 0.5, 0.3333, 0.1282], ["N", 0.6667, 0.6667, 0.1282], ["N", 0.8333, 1.0, 0.1282], ["N", 0.6667, 0.1667, 0.1282], ["N", 0.8333, 0.5, 0.1282], ["N", 0.0, 0.8333, 0.1282], ["N", 1.0, 0.3333, 0.1282], ["Ga", 0.1667, 0.6667, 0.1712], ["Ga", 0.3333, 1.0, 0.1712], ["Ga", 0.1667, 0.1667, 0.1712], ["Ga", 0.3333, 0.5, 0.1712], ["Ga", 0.5, 0.8333, 0.1712], ["Ga", 0.5, 0.3333, 0.1712], ["Ga", 0.6667, 0.6667, 0.1712], ["Ga", 0.8333, 1.0, 0.1712], ["Ga", 0.6667, 0.1667, 0.1712], ["Ga", 0.8333, 0.5, 0.1712], ["Ga", 0.0, 0.8333, 0.1712], ["Ga", 1.0, 0.3333, 0.1712], ["N", 0.0, 0.5, 0.1852], ["N", 0.1667, 0.8333, 0.1852], ["N", 0.0, 0.0, 0.1852], ["N", 0.1667, 0.3333, 0.1852], ["N", 0.3333, 0.6667, 0.1852], ["N", 0.3333, 0.1667, 0.1852], ["N", 0.5, 0.5, 0.1852], ["N", 0.6667, 0.8333, 0.1852], ["N", 0.5, 0.0, 0.1852], ["N", 0.6667, 0.3333, 0.1852], ["N", 0.8333, 0.6667, 0.1852], ["N", 0.8333, 0.1667, 0.1852], ["Ga", 0.0, 0.5, 0.2282], ["Ga", 0.1667, 0.8333, 0.2282], ["Ga", 0.0, 0.0, 0.2282], ["Ga", 0.1667, 0.3333, 0.2282], ["Ga", 0.3333, 0.6667, 0.2282], ["Ga", 0.3333, 0.1667, 0.2282], ["Ga", 0.5, 0.5, 0.2282], ["Ga", 0.6667, 0.8333, 0.2282], ["Ga", 0.5, 0.0, 0.2282], ["Ga", 0.6667, 0.3333, 0.2282], ["Ga", 0.8333, 0.6667, 0.2282], ["Ga", 0.8333, 0.1667, 0.2282], ["N", 0.1667, 0.6667, 0.2423], ["N", 0.3333, 1.0, 0.2423], ["N", 0.1667, 0.1667, 0.2423], ["N", 0.3333, 0.5, 0.2423], ["N", 0.5, 0.8333, 0.2423], ["N", 0.5, 0.3333, 0.2423], ["N", 0.6667, 0.6667, 0.2423], ["N", 0.8333, 1.0, 0.2423], ["N", 0.6667, 0.1667, 0.2423], ["N", 0.8333, 0.5, 0.2423], ["N", 0.0, 0.8333, 0.2423], ["N", 1.0, 0.3333, 0.2423], ["H", 0.3333, 1.0, 0.2647], ["H", 0.1667, 0.1667, 0.2647], ["H", 0.3333, 0.5, 0.2647], ["H", 0.5, 0.8333, 0.2647], ["H", 0.6667, 0.6667, 0.2647], ["H", 0.6667, 0.1667, 0.2647], ["H", 0.8333, 0.5, 0.2647], ["H", 0.0, 0.8333, 0.2647], ["H", 1.0, 0.3333, 0.2647], ["O", 0.9716, 0.9689, 0.7148], ["O", 0.5263, 0.8562, 0.9033], ["Lu", 0.0626, 0.2068, 0.7403], ["Y", 0.5003, 0.1158, 0.6913], ["O", 0.1033, 0.7594, 0.842], ["Lu", 0.2089, 0.9609, 0.87], ["O", 0.465, 0.4963, 0.9597], ["Y", 0.5807, 0.5133, 0.8074], ["O", 0.9667, 0.3509, 0.7221], ["O", 0.7147, 0.7229, 0.8831], ["O", 0.1804, 0.1247, 0.7619], ["Y", 0.442, 0.5905, 0.7496], ["O", 0.0271, 0.5192, 0.6588], ["O", 0.5298, 0.1257, 0.7467], ["O", 0.4944, 0.9769, 0.6566], ["O", 0.5161, 0.0254, 0.956], ["O", 0.4302, 0.4271, 0.7174], ["O", 0.2722, 0.5852, 0.7166], ["O", 0.9228, 0.5855, 0.9073], ["Y", 0.4359, 0.3598, 0.8734], ["O", 0.142, 0.8495, 0.6588], ["O", 0.7315, 0.2229, 0.9064], ["O", 0.7802, 0.0637, 0.8495], ["O", 0.6022, 0.4263, 0.9054], ["O", 0.3164, 0.1646, 0.897], ["Lu", 0.9221, 0.7812, 0.6851], ["O", 0.0635, 0.9902, 0.8438], ["Lu", 0.9115, 0.1402, 0.805], ["Y", 0.4513, 0.908, 0.7544], ["Y", 0.8869, 0.9436, 0.8712], ["O", 0.0103, 0.9639, 0.9604], ["O", 0.9049, 0.4444, 0.8551], ["O", 0.0752, 0.44, 0.9073], ["Lu", 0.6001, 0.0651, 0.8312], ["O", 0.7981, 0.6284, 0.6547], ["O", 0.8518, 0.0951, 0.7549], ["O", 0.7074, 0.1237, 0.7025], ["Y", 0.7168, 0.0274, 0.9299], ["Y", 0.4121, 0.2584, 0.7526], ["O", 0.5153, 0.9045, 0.8019], ["O", 0.0361, 0.7088, 0.7139], ["Y", 0.1023, 0.5284, 0.7517], ["Y", 0.2924, 0.7938, 0.8168], ["O", 0.6023, 0.3712, 0.8434], ["Lu", 0.1832, 0.7093, 0.684], ["Lu", 0.1269, 0.1179, 0.9309], ["O", 0.7177, 0.3893, 0.716], ["O", 0.7434, 0.6677, 0.7116], ["Y", 0.8614, 0.3868, 0.9348], ["Y", 0.4874, 0.696, 0.8702], ["Y", 0.7716, 0.5437, 0.8723], ["Y", 0.3578, 0.8329, 0.9344], ["Y", 0.9284, 0.2655, 0.8747], ["Y", 0.6227, 0.4812, 0.684], ["Y", 0.9769, 0.824, 0.8108], ["Y", 0.2912, 0.4543, 0.684], ["Lu", 0.7589, 0.2418, 0.7479], ["O", 0.0623, 0.2831, 0.8379], ["Y", 0.8013, 0.4168, 0.8119], ["O", 0.6676, 0.8325, 0.9564], ["Lu", 0.7859, 0.5685, 0.7485], ["O", 0.9375, 0.7841, 0.7638], ["O", 0.8805, 0.2106, 0.6535], ["O", 0.633, 0.3907, 0.7773], ["O", 0.6884, 0.8687, 0.6593], ["O", 0.7523, 0.2057, 0.7996], ["O", 0.0393, 0.9318, 0.9016], ["O", 0.4371, 0.5098, 0.8406], ["O", 0.4683, 0.494, 0.6557], ["O", 0.2058, 0.8042, 0.9015], ["O", 0.295, 0.6265, 0.7813], ["Lu", 0.5086, 0.8257, 0.6852], ["O", 0.1464, 0.29, 0.9595], ["O", 0.1822, 0.8162, 0.9622], ["O", 0.3909, 0.9889, 0.8452], ["O", 0.3374, 0.6639, 0.6586], ["O", 0.3098, 0.0992, 0.7146], ["O", 0.8161, 0.654, 0.9589], ["O", 0.8403, 0.2019, 0.9604], ["O", 0.3067, 0.6494, 0.9603], ["O", 0.4194, 0.5293, 0.9006], ["O", 0.0818, 0.3405, 0.7767], ["Y", 0.1822, 0.0904, 0.6788], ["O", 0.1237, 0.2434, 0.692], ["Y", 0.014, 0.7815, 0.9341], ["Y", 0.7887, 0.8652, 0.7544], ["O", 0.3723, 0.1803, 0.6561], ["O", 0.6754, 0.3451, 0.9605], ["O", 0.3816, 0.4133, 0.7815], ["O", 0.9766, 0.9768, 0.6556], ["Y", 0.854, 0.0538, 0.6837], ["Lu", 0.0999, 0.6127, 0.876], ["Lu", 0.8529, 0.3509, 0.6829], ["O", 0.6664, 0.3228, 0.6585], ["O", 0.8051, 0.6238, 0.8248], ["O", 0.6456, 0.6496, 0.7691], ["O", 0.5718, 0.8146, 0.7317], ["O", 0.9267, 0.1021, 0.9052], ["Y", 0.2662, 0.4742, 0.9349], ["O", 0.8525, 0.9267, 0.8013], ["Y", 0.1393, 0.9198, 0.7428], ["O", 0.3244, 0.1607, 0.9579], ["Y", 0.6349, 0.6309, 0.9323], ["Y", 0.5073, 0.219, 0.9312], ["Y", 0.2412, 0.4478, 0.8133], ["O", 0.2423, 0.8554, 0.774], ["O", 0.2768, 0.6327, 0.8492], ["O", 0.9086, 0.4883, 0.7704], ["O", 0.3674, 0.8789, 0.7078]]}, "definitions": "The barrier for holes is the channel's valence edge less the insulator's, and that for electrons is the insulator's conduction edge less the channel's. By our own rule, the glass's valence edge passes over one filled level for every 20 anions, which in oxides usually puts it 0.2 to 0.7 eV under the highest, and with nitrogen can put it further. Its conduction edge passes over up to as many empty levels that are spread over fewer than ten atoms.", "run_times": ["r²SCAN and HSE06 on the channel's crystal (4 atoms): 11 s on 16 vCPUs (Intel Xeon).", "melt, quench and vibrations of the glass with PET-MAD, 6 runs (100 atoms): 2,260 to 3,544 s each on 4 vCPUs (AMD EPYC).", "r²SCAN relaxation of the glass in the DFT code, 6 runs (100 atoms): 144 to 1,182 s each on 16 vCPUs (AMD EPYC, Intel Xeon).", "levels of the glass in the DFT code, once with HSE06 and twice with dielectric-dependent PBE0, 6 runs (100 atoms): 409 to 919 s each on 16 vCPUs (AMD EPYC, Intel Xeon).", "melt and quench of the insulator on the channel with PET-MAD, 10 runs (277 atoms): 638 to 1,367 s each on 16 vCPUs (AMD EPYC, Intel Xeon).", "r²SCAN relaxation of the stack in the DFT code, 10 runs (367 atoms): 310 to 1,149 s each on 16 vCPUs (AMD EPYC, Intel Xeon)."]}